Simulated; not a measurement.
{"formula": "Ba3OsN3", "space_group": "P6_3/m", "property": "magnetic ordering temperature, exchange couplings and magnons", "method": {"name": "r²SCAN linear response, with a classical Monte Carlo", "program": "The DFT code and UppASD 6.0.2", "known_error": "On insulators it came within a fifth of the measured ordering temperature for 10 of 16 in our first test, but within a quarter for only 3 of 11 in a second, where it gave 0.5 to 5 times the measured one."}, "notes": ["These values belong to the calculated collinear order, which may well not be the real one, and another order would have others.", "The spins are turned slightly, with all the electrons free to relax, and the energy is mapped on E = −Σ J e·e over pairs of unit vectors, so a positive J favours parallel spins.", "The response is on a k-mesh of 96 points, with 152 empty bands and a smearing of 0.05 eV.", "The model leaves out anisotropy, which can hold a collinear order against a small gain.", "The Curie–Weiss temperature is much rougher than an ordering temperature, and can have the wrong sign where couplings compete.", "A coupling's neighbours are the number of such pairs that an atom of its first site has, on average.", "With the same couplings, quantum spins S would have mean-field and Curie–Weiss temperatures (S + 1)/S times as large as these classical ones.", "The values leave out spin–orbit coupling.", "The remaining notes are on the crystal's structure and ground state.", "The magnetic orders were compared without spin–orbit coupling, which is strong on Os, and can change which is lowest.", "r²SCAN can choose the wrong magnetic order, or give one to a crystal that really has none."], "caution": "Some of these results are doubtful; see the notes after them.", "structure": {"cell": {"a": 8.165, "c": 5.636}, "sites": [["Ba", "6h", 0.3631, 0.1015, 0.25], ["Os", "2c", "1/3", "2/3", 0.25], ["N", "6h", 0.1161, 0.6832, 0.25]], "relaxed_in": "r²SCAN", "starting_structure": "a calculated one from the Materials Project"}, "values": {"neel_temperature_K": null, "mean_field_temperature_K": null, "curie_weiss_temperature_K": -177, "model_keeps_the_order": false, "magnon_bandwidth_meV": null, "mean_spins_with_what_they_induce_μB": {"Os": 1.8}, "chief_couplings": [{"pair": "Os–Os", "distance_Å": 5.49, "neighbours": 6, "spins": "opposed", "J_meV": -3.7}, {"pair": "Os–Os", "distance_Å": 5.64, "neighbours": 2, "spins": "parallel", "J_meV": -11.9}, {"pair": "Os–Os", "distance_Å": 8.16, "neighbours": 6, "spins": "parallel", "J_meV": 0.32}, {"pair": "Os–Os", "distance_Å": 9.68, "neighbours": 6, "spins": "opposed", "J_meV": -0.47}, {"pair": "Os–Os", "distance_Å": 9.84, "neighbours": 6, "spins": "opposed", "J_meV": -0.2}, {"pair": "Os–Os", "distance_Å": 9.92, "neighbours": 12, "spins": "parallel", "J_meV": 0.12}]}, "ground_state": {"method": "r²SCAN", "program": "dft", "energy_above_hull_meV_per_atom": 0, "magnetic_order": "antiferromagnetic"}, "notes_on_the_results": {"notes": ["With all its spins parallel, the crystal lies 52 meV per spin above this order in r²SCAN, which is far more than in the model. So its spins don't follow the model, and none of these values can be relied on.", "In this calculation it is an insulator, with a gap of 0.39 eV. That is judged on a k-mesh, between whose points so narrow a gap may close. The moment on N (0.17 μB) counts as induced, and not as a spin.", "All of one atom's couplings add up to: Os +3.87 meV. In such a sum each counts as positive where it favours this order. The model fades them out between 7 and 14 Å, and each sum is of the faded ones, though the chief couplings are given whole. In the model, parallel spins lie 25 meV per spin above this order, with the structure held.", "Cooled in UppASD, the model ends in a spiral or canted state, 11 meV per spin below this order. That gain is 85.3% of the cooled state's energy. In that state the Os–Os pairs at 5.49 Å that are opposed in this order have a mean cosine of −0.19, and the Os–Os pairs at 5.64 Å that are parallel in this order have a mean cosine of −0.92.", "In a classical Monte Carlo (UppASD) the cooled state orders at 34 K, against 101 K in mean field. Since that state isn't the collinear order that was calculated, neither of its temperatures is given as a value. Couplings from small turns may not hold so far from the calculated order, so they suggest only that turning some spins would lower it.", "The remaining notes are on the crystal's structure and ground state.", "Without a U, the gap in r²SCAN of a compound with moments on an open d shell can be several times too narrow."]}, "run_times": {"this_property": ["r²SCAN single point (14 atoms, 80 k-points, spin-polarised, light settings): 38 s on 4 vCPUs (Intel Xeon).", "r²SCAN single point with exchange couplings (14 atoms, 96 k-points, spin-polarised): 4.3 min on 16 vCPUs (Intel Xeon).", "UppASD, classical Heisenberg Monte Carlo temperature scan with the model's ground state (2 spins and 70 couplings per cell, supercells of some thousands of spins): 28 s on 16 vCPUs (Intel Xeon).", "Together these used 79 vCPU-minutes."]}}